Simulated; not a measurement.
{"formula": "MnFe4B2P", "space_group": "I4/mcm", "property": "relaxed structure and formation energy", "method": {"name": "r²SCAN", "program": "dft", "known_error": "On magnetic metals in our tests, it missed measured formation enthalpies by 0.08 eV per atom and volumes by 2% on average."}, "notes": ["A learned potential took the relaxation's first steps, and DFT finished it. No distortion of lower symmetry was looked for, except any that an order of spins or orbitals brings, so the crystal may be unstable against one.", "The hull is built from a list of measured and predicted phases of these elements, in the same method. Most of those were relaxed by a learned potential and then loosely by DFT, which in a few left the potential's cell as it was.", "In our tests the cohesive energies of 22 transition metals missed by 0.4 eV per atom on average, and a compound carries its elements' errors in proportion.", "The states at the Fermi level are averaged over about 0.1 eV.", "Our list of phases has no other structure of this formula, so none was compared.", "r²SCAN puts the magnetic metals Cr, Fe and Co too low in energy beside many of their compounds, so one that has been made can seem unstable, most of all where that element is among its competing phases. In our tests, the formation energies of CoSb, Co₂P, Zr₂Co, HfCo₂, FeGe, FeSi and Cr₃Si lay about 0.1 to 0.2 eV per atom above measured ones, but those of Pt's alloys with Cr or Fe (CrPt₃, FePt, FePt₃ and Fe₃Pt) lay about as far below.", "r²SCAN can give a metal moments that are too large, or that the real one lacks, and can choose the wrong order."], "structure": {"cell": {"a": 5.516, "c": 10.255}, "sites": [["Mn", "4c", 0, 0, 0], ["Fe", "16l", 0.1686, 0.6686, 0.1407], ["B", "8h", 0.3829, 0.8829, 0], ["P", "4a", 0, 0, 0.25]], "relaxed_in": "r²SCAN", "before_relaxation": {"source": "a calculated one from the Materials Project", "space_group": "I4/mcm", "cell": {"a": 5.499, "c": 10.215}, "sites": [["Mn", "4c", 0, 0, 0], ["Fe", "16l", 0.1693, 0.6693, 0.1392], ["B", "8h", 0.3816, 0.8816, 0], ["P", "4a", 0, 0, 0.25]]}}, "values": {"formation_energy_eV_per_atom": -0.322, "energy_above_hull_meV_per_atom": 38, "cohesive_energy_eV_per_atom": 5.03, "band_gap_eV": 0.0, "states_at_fermi_level_per_eV_per_atom": 0.58, "unenhanced_sommerfeld_coefficient_mJ_per_K2_per_mol_of_atoms": 1.36, "density_g_per_cm3": 7.05, "volume_Å3_per_atom": 9.75, "magnetic_order": "ferromagnetic", "kind_of_order_is_decided_in_this_method": true, "net_moment_μB_per_formula_unit": 11.19, "dimensions_of_bonding": 3, "is_polar": false, "nearest_neighbours_Å": {"B–B": 1.83, "Fe–B": 2.16, "Mn–B": 2.21, "Fe–P": 2.34}, "neighbours": {"Mn": "4 B at 2.21 Å, 8 Fe at 2.51 Å and 2 P at 2.56 Å [MnB₄P₂ octahedron]", "Fe": "3 B (2 at 2.16 and 1 at 2.21 Å), 2 P at 2.34 Å, 2 Mn at 2.51 Å and 9 Fe at 2.58 to 2.91 Å", "B": "1 B at 1.83 Å, 6 Fe (4 at 2.16 and 2 at 2.21 Å) and 2 Mn at 2.21 Å", "P": "8 Fe at 2.34 Å and 2 Mn at 2.56 Å"}, "shortest_distances_of_other_pairs_Å": {"Mn–Mn": 3.9}, "lowest_mixture_of_other_formulas": [{"formula": "Fe3B2", "space_group": "P4/mbm", "share_of_atoms": 0.625, "formation_energy_eV_per_atom": -0.254, "structure_is_from": "OQMD"}, {"formula": "MnFeP", "space_group": "P-62m", "share_of_atoms": 0.375, "formation_energy_eV_per_atom": -0.536, "structure_is_by_analogy": true}], "energy_above_that_mixture_meV_per_atom": 38}, "measured": ["Measured on Fe4MnPB2 (alloy, tetragonal Cr5B3 type, I4/mcm): saturation moment per atom 0.9387 μB (5 K, SQUID magnetometry)."], "notes_on_the_results": {"notes": ["The formation energy is relative to antiferromagnetic δ-Mn (lower in r²SCAN than its usual form), ferromagnetic bcc Fe, α-rhombohedral B and black P (measured enthalpies start from red P or else from white P, which lies higher).", "The relaxed crystal is itself among the listed phases, one from the Materials Project, and the Materials Project or the COD lists a sample in its space group."]}, "run_times": {"relaxation_and_ground_state": ["r²SCAN single point, 8 runs (16 atoms): from 17 s (288 k-points, light settings) to 2.8 min (288 k-points, spin-polarised, light settings) on 4 vCPUs (Intel Xeon), summing to 11 min.", "r²SCAN single point, 17 runs (spin-polarised): from 13 s (16 atoms, 245 k-points, light settings) to 73 s (32 atoms, 300 k-points) on 16 vCPUs, summing to 7.6 min.", "r²SCAN relaxation, 3 runs (spin-polarised): from 2.0 min (32 atoms, 128 k-points, 6 steps) to 4.0 min (16 atoms, 245 k-points, 6 steps) on 16 vCPUs (AMD EPYC), summing to 8.6 min.", "r²SCAN single point with band energies (16 atoms, 600 k-points, bands at 153 k-points, spin-polarised): 52 s on 16 vCPUs (AMD EPYC).", "Together these used 5.3 vCPU-hours."]}}